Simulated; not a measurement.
{"step": "HI* → H* + I*", "covered_by": "hfac*, 2 in the cell, or 1.3 a nm²", "abbreviations": {"hfac": "hexafluoroacetylacetonate, C5HO2F6"}, "face": "Rh(111)", "about": "Part of a network of reactions for the thermal atomic layer deposition of Rh on itself. The slab was cut from the crystal at rev-vdW-DF2's lattice (a = 3.811 Å), and is 6.6 Å thick, with its lowest 50% of atoms held. In rev-vdW-DF2's tests of this slab with Cl, CO and an adatom, a finer k-mesh than the energies' moved an energy of adsorption by up to 0.01 eV (0.6%), a wider cell (where the site was the same) by 0.04 eV (2.1%), and more held layers by 0.06 eV (3.0%), where the percentages are of those energies' mean size. The clean slab has no moment in rev-vdW-DF2, but r²SCAN+rVV10 has a magnetic state that is 3 meV an atom lower, which isn't used.", "method": "Plane-wave PAW DFT in our DFT code. rev-vdW-DF2 made the structures and vibrations, from starts that learned potentials proposed, and r²SCAN+rVV10, optB88-vdW and RPBE are single points on those structures. optB88-vdW is close kin to rev-vdW-DF2, so their agreement shows little. RPBE has no dispersion, so it binds large fragments too weakly, to the slab and to each other. A star marks what is adsorbed. Energies are electronic, with no zero-point energy unless they say so. PET-MAD ran with D3 dispersion. The slab is Rh100, with its lowest 50 atoms held, in a cell of 1.57 nm² by 25 Å, with a dipole correction. Its k-mesh is 2×2 shifted for structures and 3×3 for energies, which are extrapolated from a Gaussian smearing of 0.2 eV. Each energy had a search for lower electronic states. rev-vdW-DF2's also tested for a magnet, and the other methods have spin only where it found one. In a bond or a structure the slab's atoms are marked (s) and the layer's (l), and z is from the slab's highest atom under the layer alone. Atoms count as bonded within 1.22 times the sum of their covalent radii plus 0.1 Å, and hollows of different stacking aren't told apart. Wavenumbers are with the slab held still, so by the reduced mass the stretch of a bond to one of its atoms is too low, by up to about half where that atom is much the lighter. The layer is held still too, so the stretch of a heavy atom's bond to one of its light atoms can be several times too low. The layer's copies are spectators, and whatever the equation names is added to them. Every structure has that same count, which stay whole on the slab but are arranged anew, and its energy is taken against the layer alone, as its own search arranged it, which needn't be the lowest way. What is added can squeeze the spectators into the rest of a small cell, which can cost more than on a wide face at this coverage. Only a metal atom that is added, bare or in a complex, may bond to spectators, and not if one of its ligands is their like. Any other bond to one counts as another species, and so as another step. Whether such a layer would form, or last at a process's temperature, isn't tested here. Each reactant and product is at its lowest found, in a cell of its own with the whole layer.", "the_layer_alone_in_rev-vdW-DF2": {"copies_by_their_bonds": {"C to 1 Rh (×3); O to 1 Rh; O to 2 Rh": 2}}, "search": "The learned potential PET-MAD began 18 scans and 40 guesses with the bonds half made, and refined the lowest. DFT tried 3 of its lowest paths, and a lower one may exist. Moves between sites, of the spectators too, are taken to be faster than the step.", "known_errors": ["Against 15 barriers of small molecules on Ru, Rh, Ir and NiAl, derived from measurements (three are those of functionals that match molecular beams, one of them RPBE), the mean absolute error was 0.41 eV (46% of the mean size) in rev-vdW-DF2, 0.50 (55%) in r²SCAN+rVV10, 0.35 (39%) in optB88-vdW and 0.16 (18%) in RPBE. On average rev-vdW-DF2 put the 7 from the gas 0.56 eV (77%) too low, the 5 splittings on the surface 0.29 eV (31%) too low and the 3 recombinations 0.28 eV (22%) too high. In rev-vdW-DF2, 29 differences between them of over 0.2 eV (0.87 on average) were 58% off, and 86% had the right sign. So rev-vdW-DF2 missed our pass mark (0.2 eV and 25%, with differences under 50% off and 85% right in sign). RPBE met it. Trends between faces are barely tested. No measured case had a halogen, a precursor or a large ligand, or was on Mo or a silicide.", "That check is of clean faces. Among spectators only two values were checked, water's binding among O on Ru and CO's barrier to burning among O on Rh (with 0.44 of a layer, against the measured 0.5), and the mean absolute error was 0.18 eV (20% of the mean size) in rev-vdW-DF2, 0.33 (37%) in r²SCAN+rVV10, 0.18 (21%) in optB88-vdW and 0.27 (30%) in RPBE. These are too few for a pass.", "A lower arrangement may exist. A fragment that is no step's reactant has seldom had such a start.", "Of 161 random states and tops on covered faces, a search twice as long from another seed found one lower by over 0.1 eV for 29 (18%), by 1.12 eV at most, and only a higher one for 25. It found one for 1 of the 2 that had none.", "In 14 random cases with no spin in the narrower cells, VASP's r²SCAN+rVV10 gave the saddles' heights over their two ends within 0.008 eV of this program's on average (1.0% of their mean size), and 0.04 eV at worst."], "outcome": "The top is a saddle that was converged on DFT's forces, with a negative curvature along its mode. DFT relaxations from its two sides gave the structures before and after it. Those could stop at 0.05 eV/Å, so either may be a shelf and no true minimum. The saddle's mode hardly changes the reacting I–H distance, so it's mainly another motion, such as a turn, a slide or an approach to the slab.", "top_above_the_reactants_eV": {"covered": {"rev-vdW-DF2": 0.04, "r²SCAN+rVV10": 0.03, "optB88-vdW": 0.1, "RPBE": 0.18, "range": "0.15 eV, of values near zero (0.07 eV without RPBE)"}}, "top_above_the_free_molecule_eV": {"covered": {"rev-vdW-DF2": -0.96, "r²SCAN+rVV10": -1.12, "optB88-vdW": -0.94, "RPBE": -0.06, "range": "1.06 eV, 138% of their mean size (0.18 eV without RPBE)", "signs": "agree"}}, "top_above_the_products_eV": {"covered": {"rev-vdW-DF2": 1.89, "r²SCAN+rVV10": 2.08, "optB88-vdW": 1.85, "RPBE": 1.9, "range": "0.23 eV, 12% of their mean size (0.23 eV without RPBE)"}}, "reaction_energy_eV": {"covered": {"rev-vdW-DF2": -1.85, "r²SCAN+rVV10": -2.05, "optB88-vdW": -1.74, "RPBE": -1.72, "range": "0.33 eV, 18% of their mean size (0.31 eV without RPBE)", "signs": "agree"}}, "rates": {"about": "By transition-state theory, at kT/h over the highest in free energy of the top and the two sides, with no tunnelling, diffusion or count of equivalent paths. Where two fragments meet, a constant is per site, and is to be multiplied by both coverages. The adsorbate's atoms vibrate harmonically on a rigid slab, with imaginary modes and those under 50 cm⁻¹ raised to that, which understates the entropy of what is loosely bound. They leave out the layer's own vibrations and the entropy of its arrangements.", "°C": [200, 300, 400], "forward": {"rev-vdW-DF2_zero_point_change_to_the_top_eV": -0.04, "rev-vdW-DF2_prefactor_over_the_top_at_300_°C_per_s": "5.7e+12", "log10_rate_constant_per_s": {"rev-vdW-DF2": [12.7, 12.7, 12.8], "r²SCAN+rVV10": [12.8, 12.9, 12.9], "optB88-vdW": [12.0, 12.2, 12.3], "RPBE": [11.2, 11.5, 11.7], "range": [1.6, 1.4, 1.2], "range_without_RPBE": [0.8, 0.7, 0.6]}}, "backward": {"rev-vdW-DF2_zero_point_change_to_the_top_eV": -0.04, "rev-vdW-DF2_prefactor_over_the_top_at_300_°C_per_s": "2.9e+13", "log10_rate_constant_per_s": {"rev-vdW-DF2": [-6.4, -2.9, -0.4], "r²SCAN+rVV10": [-8.4, -4.5, -1.8], "optB88-vdW": [-5.9, -2.4, 0.0], "RPBE": [-6.5, -2.9, -0.4], "range": [2.5, 2.1, 1.8], "range_without_RPBE": [2.5, 2.1, 1.8]}}, "from_the_gas": {"about": "Of an ideal gas that is trapped at every collision, and then either leaves or takes this step, on 15 sites a nm². It assumes a free way to where the path begins, which may be a ready hole in the layer, so the real chance may be orders of magnitude lower.", "collisions_per_site_and_s_at_10_Pa": [7100.0, 6500.0, 6000.0], "log10_chance_per_collision_if_the_way_in_is_free": {"rev-vdW-DF2": [0.0, 0.0, 0.0], "r²SCAN+rVV10": [0.0, 0.0, 0.0], "optB88-vdW": [0.0, 0.0, 0.0], "RPBE": [-1.8, -1.8, -1.8], "range": [1.8, 1.8, 1.8], "range_without_RPBE": [0.0, 0.0, 0.0]}}}, "in_rev-vdW-DF2": {"apart": {"HI*": "I to 1 Rh", "H*": "H to 3 Rh", "I*": "I to 3 Rh"}, "along_the_path": {"before": {"eV_against_the_top_on_the_structures_mesh": -0.04, "parting_I1–H2_Å": 1.67, "bonded": "I to 2 Rh"}, "top": {"eV_against_the_top_on_the_structures_mesh": 0.0, "parting_I1–H2_Å": 1.71, "bonded": "I to 2 Rh"}, "after": {"eV_against_the_top_on_the_structures_mesh": -1.56, "parting_I1–H2_Å": 3.11, "bonded": "I to 3 Rh; H to 3 Rh"}}, "at_the_top": {"bonds_to_the_slab_Å": {"I1–Rh(s)": [2.67, 2.76]}, "own_bonds_Å": {"I1–H2": 1.71}, "bader_charge_e": 0.33, "bader_charges_e": {"I1": 0.29, "H2": 0.05}, "work_function_eV": {"the_layer_alone": 5.93, "with_it": 5.59}, "wavenumbers_cm-1": "455i 45 55 97 439 1618", "to_the_nearest_spectators_Å": ["H2–O(l) 2.06", "I1–F(l) 3.47"], "structure_Å": "I1 0.00 0.00 2.16; H2 -1.51 -0.78 2.01; Rh(s) 0.76 -1.26 -0.18; Rh(s) -0.58 1.13 -0.19; O(l) -3.36 -1.57 1.54; F(l) 3.20 1.04 3.01"}}, "notes": ["On the clean face's lowest proposed path DFT found no saddle, as it only falls towards the products, so there is no top to compare.", "Some of the clean face's values are from a cell of another width."], "doubts": ["The barrier to getting through the layer from the gas has no estimate here, and may be what limits this step."], "run_times": ["a search for a fragment's layers with the learned potential PET-MAD (184 atoms): 4,902 s on 16 vCPUs (AMD EPYC).", "anneals by molecular dynamics, and relaxations with a learned potential, and not DFT (128 atoms): 99 s on one shared H100.", "relaxations with a learned potential, and not DFT (128 atoms): 2 s on one shared H100.", "rev-vdW-DF2 relaxation of a slab in our DFT code, 4 runs (128 atoms): 282 to 428 s each on 16 vCPUs (AMD EPYC).", "rev-vdW-DF2 single point on a slab in our DFT code, with a search for lower electronic states, 3 runs (128 atoms): 104 to 2,424 s each on 16 vCPUs (AMD EPYC, Intel Xeon).", "a search for a fragment's poses with the learned potential PET-MAD (102 atoms): 265 s on 16 vCPUs (Intel Xeon).", "a search for a step's saddles with the learned potential PET-MAD, 2 runs (102 to 130 atoms): 2,678 to 2,713 s each on 16 vCPUs (AMD EPYC, Intel Xeon).", "a search for a fragment's poses among spectators with the learned potential PET-MAD (130 atoms): 993 s on 16 vCPUs (Intel Xeon).", "rev-vdW-DF2 search for a saddle and its ends in our DFT code, with the learned potential PET-MAD choosing the steps (130 atoms): 4,087 s on 16 vCPUs (AMD EPYC).", "r²SCAN+rVV10 single point on a slab in our DFT code, with a search for lower electronic states, 2 runs (128 to 130 atoms): 506 to 762 s each on 16 vCPUs (AMD EPYC, Intel Xeon).", "optB88-vdW single point on a slab in our DFT code, with a search for lower electronic states, 2 runs (128 to 130 atoms): 483 to 548 s each on 16 vCPUs (Intel Xeon).", "RPBE single point on a slab in our DFT code, with a search for lower electronic states, 2 runs (128 to 130 atoms): 91 to 120 s each on 16 vCPUs (AMD EPYC).", "a run of our DFT code that needed more memory (130 atoms): 393 s on 16 vCPUs (Intel Xeon).", "rev-vdW-DF2 single point on a slab in our DFT code, with a search for lower electronic states (130 atoms): 629 s on 32 vCPUs (AMD EPYC).", "rev-vdW-DF2 force constants of an adsorbate by finite differences in our DFT code (130 atoms): 651 s on 16 vCPUs (Intel Xeon)."]}